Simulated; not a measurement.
{"material": "amorphous Ge₁₉Te₄₄S₃₇", "nominal_atomic_percent": {"Ge": 19.0, "S": 37.0, "Te": 44.0}, "how_its_cells_were_made": "A learned potential (a NEP) cooled 6 melts of about 100 atoms (starting temperature 1200 K) at 0.7 K/ps, under 0.3 GPa, and another, PET-MAD, annealed them. VASP, in r²SCAN+rVV10 without spin, then relaxed each glass's atoms and volume at 0 K. The melts were cooled under a load, which was chosen to bring six trial glasses near their measured densities. So fast a quench leaves more disorder than a real glass has, and the composition may really crystallise or unmix.", "caution": "Some of these results are doubtful; see the notes after them.", "cells": 6, "density": {"method": "The volume that VASP's r²SCAN+rVV10 gave after the learned potential's quench.", "known_error": "It was about 4% under the measured density in 32 chalcogenide glasses and films.", "g_per_cm3": 4.26}, "thermal_conductivity": {"method": "Calculated by the harmonic theory of Allen and Feldman, in r²SCAN+rVV10 without spin, by our plane-wave PAW DFT code. That relaxed each cell's atoms again at its volume, to 0.003 eV/Å, and found its force constants by perturbation theory, at 300 eV and Γ. They were interpolated to 4×4×4 wavevectors, with the long-ranged forces of the Born charges. Those forces are left out in cells 1, 2 and 6, and the levels there are smeared by 0.05 eV. A mode's diffusivity sums its couplings to the others by the heat flux, and we gave that sum's delta function a Gaussian's standard deviation of 0.42 to 0.44 meV, which is four spacings of the lower half of the modes. The modes have Bose–Einstein statistics, and the structure is frozen at every temperature. Anharmonicity, the long free paths of sound waves, any electrons' heat and a film's interfaces are left out.", "known_error": "It usually reads low, and it failed its check on changes. For about 35 chalcogenide glasses and films at room temperature, it gave a median of about 0.75 of the measured value, and 0.6 to 1.15 for eight in ten. Most bulk selenides read about 0.7, as did Ge₂Sb₂Te₅, the best-measured film, while one laboratory's films and two Te-rich glasses mostly read high. It followed the changes among bulk Ge–Ga–Se glasses, but among like tellurides it did worse than assuming none. Other temperatures are unchecked, and many such glasses soften or crystallise below 600 K.", "numerical_tests": "In tests on about ten chalcogenide cells, another k-point moved the value at 300 K by up to 4%, and the recommended 500 eV by about 1% at most. Leaving out the Born charges' forces lowered it by 2 to 6%. VASP's force constants, with our own sum, gave 7% more in one cell. Twice the atoms moved GeSe₂'s by −1 ± 3%.", "cautions": ["Some of these results are doubtful; see the notes after them."], "at_300_k_w_per_m_k": 0.139, "its_standard_error_over_the_cells": 0.003, "by_cell_at_300_k_w_per_m_k": {"1": 0.132, "2": 0.144, "3": 0.128, "4": 0.142, "5": 0.146, "6": 0.139}, "thermal_diffusivity_at_300_k_mm2_per_s": 0.115, "by_temperature_w_per_m_k": {"100 K": 0.122, "150 K": 0.131, "200 K": 0.135, "250 K": 0.137, "300 K": 0.139, "400 K": 0.14, "500 K": 0.141, "600 K": 0.141}, "notes_on_the_results": {"cautions": ["In cell 2, some interpolated modes away from Γ are imaginary, and are left out.", "Cell 1: Its response to a field was very uneven, or off by over 10% by the program's estimate, so it was run again without the field."]}}, "minimum_thermal_conductivity": {"method": "Cahill and Pohl's formula, for comparison, with the speeds of sound from Voigt's averages of VASP's r²SCAN+rVV10 elastic constants. For those a learned potential proposed how the ions follow a strain.", "known_error": "It reads high. For about 35 chalcogenides, the value at 300 K was a median 1.3 times the measured one, and 1.1 to 2.1 for eight in ten. Such cells' Young's moduli average about 14% under the measured ones, so the speeds are probably a little low.", "longitudinal_and_transverse_speeds_km_per_s": [2.32, 1.27], "at_300_k_w_per_m_k": 0.27, "at_high_temperature_w_per_m_k": 0.27}, "thermodynamics": {"method": "Our harmonic sums over the same r²SCAN+rVV10 modes of our DFT code, at constant volume.", "known_error": "They weren't checked against measurements. They leave out anharmonicity, expansion, the glass transition and the configurational entropy.", "heat_capacity_j_per_g_k": {"100 K": 0.2, "150 K": 0.239, "200 K": 0.261, "250 K": 0.274, "300 K": 0.283, "400 K": 0.292, "500 K": 0.296, "600 K": 0.299}, "vibrational_entropy_at_300_k_j_per_k_and_mole_of_atoms": 40.2, "zero_point_energy_mev_per_atom": 30.7}, "vibrations": {"method": "Our sums over the same harmonic r²SCAN+rVV10 modes and Allen–Feldman diffusivities of our DFT code, with the cells pooled. A participation ratio is 1 where all atoms share a mode's energy equally.", "known_error": "They weren't checked against measurements. In four cells of various glasses, VASP's wavenumbers agreed within about 5 cm⁻¹ (root mean square). So small a cell describes the lowest band poorly, and overstates a localised mode's participation ratio.", "columns": ["per cent of the modes", "their mean diffusivity in mm²/s", "per cent of the conductivity at 300 K", "their mean participation ratio at Γ", "per cent of the infrared intensity at Γ, by the Born charges of cells 3, 4 and 5"], "by_wavenumber_per_cm": {"0 to 50": [18.0, 0.267, 45.0, 0.34, 3.4], "50 to 100": [23.0, 0.15, 32.0, 0.35, 6.5], "100 to 150": [15.9, 0.078, 11.3, 0.25, 9.3], "150 to 200": [15.4, 0.045, 6.1, 0.19, 6.7], "200 to 250": [3.5, 0.015, 0.4, 0.08, 2.7], "250 to 300": [0.8, 0.003, 0.0, 0.02, 2.0], "300 to 350": [7.8, 0.025, 1.5, 0.1, 23.7], "350 to 400": [9.9, 0.039, 2.8, 0.16, 31.6], "400 to 450": [5.7, 0.022, 0.8, 0.12, 14.2]}}, "dielectric_response": {"method": "Perturbation theory in r²SCAN+rVV10 by our DFT code, on one shifted k-point, with the ions' part from the harmonic modes at Γ. One soft mode can dominate that part in a cell, so these are medians over cells 3, 4 and 5.", "known_error": "These weren't checked against measurements, and defect levels in a quenched cell's gap can inflate them. In 99 chalcogenide cells the electronic constant was a median 6% above that of a method in VASP, and the static one 9%. In cells 3, 4 and 5, the program warned that the k-points may be too few for this response.", "electronic_dielectric_constant": 10.1, "static_dielectric_constant": 23.3, "mean_born_charges_e": {"Ge": 2.78, "S": -1.58, "Te": 0.12}}, "notes_on_the_results": {"caution": ["Some or all of this glass's cells have partly unmixed, into domains about as wide as a cell. So the values can depend on the cell's size, and needn't be a uniform glass's. "]}, "run_times": ["r²SCAN+rVV10 relaxation, perturbation theory with a field and Allen–Feldman sums in our DFT code, 4 runs (100 atoms): 824 to 1,012 s each on 16 vCPUs (AMD EPYC).", "r²SCAN+rVV10 relaxation, perturbation theory and Allen–Feldman sums in our DFT code, 3 runs (100 atoms): 754 to 1,025 s each on 16 vCPUs (AMD EPYC)."]}